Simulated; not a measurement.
{"formula": "Mg2Nb2O7", "space_group": "P-1", "property": "Seebeck coefficient against doping and temperature", "of": {"carriers": "holes"}, "method": {"name": "Boltzmann equation at a constant relaxation time, on HSE06's bands with spin–orbit coupling, as our own script fitted them to its levels and r²SCAN's", "program": "The DFT code and BoltzTraP2 26.3.1", "known_error": "In our only tests with gaps over 1 eV in r²SCAN, on three oxides and TiCoSb, whose gaps reach 2.2 eV, it fell short of all 14 measured coefficients, typically by a third. Our checks add no k-points between the lines that a note describes, so a value can occasionally be off by several times what they show, above all where many bands cross near an edge, as in a supercell."}, "notes": ["Each mass is that of one parabolic band with as many holes and the same conductivity or Seebeck coefficient.", "The values without an axis are for grains of all orientations side by side. In so low a symmetry the axes are the conductivity's principal ones, which are found anew at each doping and temperature.", "While one sign of carrier conducts, the coefficient depends on how the relaxation time changes with energy, and not on its length. The second set of values has scattering in proportion to the density of states, which in doped crystals missed measurements by more, nearly always falling short, and sometimes had the wrong sign.", "Doping only moves the Fermi level in the static crystal's bands, which is crude at 10²¹ per cm³. Phonon drag and polarons are left out, and whether the crystal can be so doped or so heated isn't calculated.", "The remaining notes are on the crystal's structure and ground state.", "In a wide-gap oxide of Ti, V, Nb, Ta, Mo or W, the gap in r²SCAN is typically 0 to 15% below the measured edge of absorption, by our tests."], "caution": "Some of these results are doubtful; see the notes after them.", "values": {"net_doping_per_cm3": [1e+18, 1e+19, 1e+20, 1e+21], "seebeck_coefficient_microvolt_per_K": {"300 K": [674, 476, 284, 126], "600 K": [770, 572, 375, 185], "900 K": [809, 611, 413, 216]}, "seebeck_coefficient_with_scattering_by_density_of_states_microvolt_per_K": {"300 K": [603, 405, 210, 56], "600 K": [705, 507, 310, 130], "900 K": [760, 562, 365, 174]}, "seebeck_coefficient_by_axis_microvolt_per_K": {"best conducting": {"300 K": [673, 475, 283, 134], "600 K": [778, 580, 383, 193], "900 K": [812, 614, 416, 218]}, "second": {"300 K": [692, 494, 299, 124], "600 K": [766, 567, 370, 176], "900 K": [808, 609, 411, 217]}, "third": {"300 K": [651, 453, 258, 91], "600 K": [737, 539, 342, 152], "900 K": [794, 596, 398, 208]}}, "conductivity_over_relaxation_time_1e18_per_ohm_m_s": {"300 K": [0.0073, 0.073, 0.71, 5.8], "600 K": [0.0052, 0.052, 0.51, 4.6], "900 K": [0.004, 0.04, 0.39, 3.7]}, "conductivity_over_relaxation_time_by_axis_1e18_per_ohm_m_s": {"best conducting": {"300 K": [0.013, 0.13, 1.3, 11], "600 K": [0.0098, 0.098, 0.97, 9.0], "900 K": [0.0077, 0.077, 0.77, 7.2]}, "second": {"300 K": [0.0054, 0.054, 0.53, 4.5], "600 K": [0.0041, 0.041, 0.4, 3.5], "900 K": [0.003, 0.03, 0.3, 2.7]}, "third": {"300 K": [0.0032, 0.032, 0.3, 2.0], "600 K": [0.0018, 0.018, 0.17, 1.4], "900 K": [0.0012, 0.012, 0.12, 1.0]}}, "fermi_level_below_the_valence_band_top_eV": {"300 K": [-0.14, -0.08, -0.02, 0.07], "600 K": [-0.35, -0.23, -0.11, 0.03], "900 K": [-0.57, -0.4, -0.22, -0.03]}, "conductivity_mass_in_electron_masses": {"300 K": [3.8, 3.9, 4.0, 4.8], "600 K": [5.4, 5.4, 5.5, 6.1], "900 K": [7.1, 7.1, 7.1, 7.7]}, "seebeck_mass_in_electron_masses": {"300 K": [4.1, 4.1, 4.1, 4.8], "600 K": [4.3, 4.3, 4.3, 4.2], "900 K": [3.8, 3.8, 3.8, 3.7]}, "highest_power_factor_over_relaxation_time_1e10_W_per_m_K2_s": {"300 K": 9.3, "600 K": 16, "900 K": 17}, "doping_at_that_power_factor_per_cm3": {"300 K": 9e+20, "600 K": 1e+21, "900 K": 1e+21}, "seebeck_coefficient_at_that_power_factor_microvolt_per_K": {"300 K": 130, "600 K": 185, "900 K": 216}, "gap_of_these_bands_eV": 4.99}, "structure": {"cell": {"a": 5.276, "b": 5.391, "c": 10.373, "alpha": 103.7, "beta": 95.19, "gamma": 100.25}, "sites": [["Mg", "2i", 0.0057, 0.2912, 0.0861], ["Mg", "2i", 0.0092, 0.2887, 0.5722], ["Nb", "2i", 0.3737, 0.3167, 0.8563], ["Nb", "2i", 0.4283, 0.2435, 0.3625], ["O", "2i", 0.1462, 0.4675, 0.7615], ["O", "2i", 0.1606, 0.0787, 0.9183], ["O", "2i", 0.1466, 0.0655, 0.4165], ["O", "2i", 0.2765, 0.5653, 0.5042], ["O", "2i", 0.291, 0.5966, 0.0227], ["O", "2i", 0.3356, 0.3664, 0.2194], ["O", "2i", 0.4418, 0.0598, 0.7056]], "relaxed_in": "r²SCAN", "starting_structure": "a guess, made by putting other elements into another crystal's structure, and relaxing or resizing it with learned potentials"}, "ground_state": {"method": "r²SCAN", "program": "dft", "energy_above_hull_meV_per_atom": 45, "magnetic_order": "none"}, "notes_on_the_results": {"notes": ["The bands are r²SCAN's, corrected by a fit to HSE06's own levels at 40 k-points. Near the edges the fit misses a point that is left out of it by about 2 meV, on average.", "The bands have a gap of 4.99 eV, against a gap of 3.92 eV in r²SCAN with spin–orbit coupling.", "Within 0.3 eV of their top, the valence bands have maxima at the zone-boundary point k = (0, 0.5, 0) (one valley) and at the zone-boundary point k = (0, 0.5, −0.5) (one valley, 0.07 eV lower). Here k is in the reciprocal axes of the conventional cell. Valleys with a barrier of under 15 meV between them count as one. Where two bands cross, the interpolation can make the crossing look like a valley.", "The sums count the calculated bands' states within 1.2 eV of the band edges, with BoltzTraP2's limit on the Fermi function's argument (fd._FD_XMAX) set to 60. For the second set, our script finds the mean squared velocity at each energy in bins of 0.005 meV, on up to eight randomly shifted k-meshes.", "BoltzTraP2 interpolated the bands from 1,140 k-points that symmetry leaves distinct, and misses further points near the edges by about 1 meV. The crystal's lattice planes lie up to 10.0 Å apart, so each k-point near a band edge was put on a line of 16 across the zone, at right angles to those planes. As a check, the sums were repeated with lines of half as many, and with a Fourier series that is smoother from one line to the next, each time with other random shifts. That changes the given tables of Seebeck coefficients and conductivities by 2% or less, with a coefficient's size taken as at least 86 μV/K and at most 500.", "The highest power factor is sought among the dopings of 10¹⁷ to 10²¹ per cm³ that give the coefficient the carriers' own sign, and leave the Fermi level within 0.5 eV of the gap. At 600 and 900 K it is still rising at one of those limits.", "The remaining notes are on the crystal's structure and ground state.", "The crystal's relaxation moved far from the starting structure."]}, "run_times": {"this_property": ["r²SCAN+SOC single point with band energies, 4 runs (22 atoms, 40 k-points): from 19 s (bands at 10 k-points) to 57 s (bands at 84 k-points) on 16 vCPUs (AMD EPYC), summing to 2.7 min.", "Gaussian-process model of a hybrid's correction to the bands, 3 runs: 1 to 2 s each on 4 vCPUs (AMD EPYC), summing to 5 s.", "HSE06+SOC single point with band energies, 4 runs (22 atoms, 18 k-points, light settings): from 65 s (bands at 6 k-points) to 73 s (bands at 9 k-points) on 32 vCPUs (AMD EPYC), summing to 4.7 min.", "r²SCAN+SOC single point with band energies, 12 runs (22 atoms, 40 k-points): from 82 s (bands at 83 k-points) to 8.9 min (bands at 82 k-points) on 16 vCPUs (Intel Xeon), summing to 28 min.", "BoltzTraP2, band interpolation and Boltzmann transport, 3 runs (22 atoms, 18 bands): from 28 s (572 irreducible k-points) to 56 s (1,140 irreducible k-points) on 4 vCPUs (AMD EPYC), summing to 2.2 min.", "BoltzTraP2, band interpolation and search for valleys (22 atoms, 18 bands, 157 irreducible k-points): 4 s on 4 vCPUs (AMD EPYC).", "Together these used 11 vCPU-hours."]}}